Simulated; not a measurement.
{"formula": "AgZn2MnSe4", "space_group": "I-42m", "property": "orbital make-up of the electronic states", "method": {"name": "r²SCAN, with Löwdin's projections of the states", "program": "our DFT code", "known_error": "In our tests on 61 crystals, our DFT code and VASP agreed within 0.05 eV on a centre and 1 point on a share nine times in ten, but another choice of orbitals often changes a share by 10 to 60% of itself, and typically moves a centre by 0.1 eV, or by 0.3 for an early metal's d and 0.7 for a metal's p."}, "notes": ["Our DFT code projects the states on free atoms' orbitals, made orthogonal by Löwdin's method, and our own script averages over energy, so counts and shares are approximate.", "A shell's centre is the mean energy of the middle 80% of its filled states, over all its element's atoms, and its marks are the means around their 10% and 90% points. Its count includes its share of the bonds, so a formally empty shell has one too.", "In our tests against measurement (in arXiv:1505.05245 and arXiv:2007.11150), r²SCAN put the d states of Zn and Cd 1.6 to 3.2 eV too high.", "Energies are from the Fermi level, and states are counted down to −12 eV, or −17 for Zn 3d and Se 4p. A shell may have gaps between its marks, so its centre is a mean and needn't be a level. Weight in a distant band can pull a mark far out, and the centre too.", "Densities of states are of both spins, and are converged to about 5%, except beside narrow peaks and in dips. Those at the Fermi level are averaged over about 0.1 eV, so beside a steep edge they take in its tail.", "The rest of the states lies in shells that aren't named, such as most elements' outer s, or in no orbital, as between the atoms. Most metals' empty p shells aren't projected on, so their neighbours' counts and shares take in part of that weight.", "These states are calculated without spin–orbit coupling, which would split Se 4p.", "The remaining notes are on the crystal's structure and ground state.", "Without a U, r²SCAN can turn an insulating sulfide or selenide with moments into a metal, as r²SCAN did GaV₄S₈ in our tests, though most such metals had no gap in HSE06 either.", "r²SCAN can give a metal moments that are too large, or that the real one lacks, and can choose the wrong order."], "caution": "The crystal's structure or ground state is in some doubt; see the notes after the results.", "values": {"filled_shells": {"Ag 4d": {"electrons_per_atom": 9.8, "centre_eV": -3.52, "lower_mark_eV": -4.4, "upper_mark_eV": -1.5}, "Zn 3d": {"electrons_per_atom": 10.0, "centre_eV": -6.69, "lower_mark_eV": -6.9, "upper_mark_eV": -6.3}, "Mn 3d": {"electrons_per_atom": 5.3, "centre_eV": -2.95, "lower_mark_eV": -4.1, "upper_mark_eV": -1.1}, "Se 4p": {"electrons_per_atom": 5.0, "centre_eV": -2.74, "lower_mark_eV": -5.1, "upper_mark_eV": -0.8}}, "states_at_the_fermi_level_per_eV_per_atom": 0.32, "mean_states_per_eV_per_atom_in_ranges_from_the_fermi_level": {"−1.5 to 0 eV": 0.64, "−0.3 to 0 eV": 0.27, "0 to 0.3 eV": 0.31, "0 to 1.5 eV": 0.083}, "shares_at_the_fermi_level_percent": {"Se 4p": 72, "Mn 3d": 13, "Ag 4d": 9, "Zn 3d": 1, "the rest": 4}, "states_at_the_fermi_level_per_eV_per_atom_of_its_element": {"Ag 4d": 0.24, "Zn 3d": 0.015, "Mn 3d": 0.35, "Se 4p": 0.46}}, "structure": {"cell": {"a": 5.656, "c": 11.928}, "sites": [["Ag", "2a", 0, 0, 0], ["Zn", "4d", 0, 0.5, 0.25], ["Mn", "2b", 0, 0, 0.5], ["Se", "8i", 0.2391, 0.2391, 0.3685]], "relaxed_in": "r²SCAN", "starting_structure": "a calculated one from the Alexandria database"}, "ground_state": {"method": "r²SCAN", "program": "our DFT code", "energy_above_hull_meV_per_atom": 58, "magnetic_order": "ferromagnetic"}, "notes_on_the_results": {"notes": ["Within 1.5 eV of the Fermi level the density of states, per eV and atom and averaged over about 0.1 eV, is highest (0.99) at −1.30 eV. Within 1.5 eV of the Fermi level it is lowest (0.000) at +1.25 eV.", "The remaining notes are on the crystal's structure and ground state.", "The Mn ions lie on a symmetry axis and, by a rough count from the net moment, may have their d level partly filled. Uniform strains that split it led to no clearly lower state, but no run started from a Jahn–Teller distortion that alternates from ion to ion. So r²SCAN could have missed a gap that needs such a distortion, or an order of the orbitals or charges."]}, "run_times": {"this_property": ["Our DFT code, r²SCAN single point with density of states (8 atoms, 7×7×7 k-mesh, 13×13×13 k-mesh for the density of states, spin-polarised): 59 s on 16 vCPUs (AMD EPYC)."]}}